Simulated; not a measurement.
{"formula": "HfV2", "space_group": "I4_1/amd", "property": "the elastic constants, and the bulk, shear and Young's moduli, in a hybrid", "method": {"name": "small strains in a hybrid, starting from the crystal as relaxed in r²SCAN0", "program": "dft", "run_in": "r²SCAN0", "in_general": "The crystal is strained slightly along each independent direction, in the hybrid that relaxed it and its own magnetic order. Each cell's atoms are relaxed on a coarse k-mesh, and r²SCAN's change of stress on a fine one corrects for that, except in a magnetic or correlated insulator, or where a strain nearly closes r²SCAN's gap. The moduli are Hill's means at 0 K. The DFT code relaxes the crystal and each strained cell's atoms, and gives the stresses. Our own scripts combine them and fit the constants."}, "caution": "Some of these results are doubtful; see the notes after them.", "values": {"bulk_modulus_in_GPa": 119, "shear_modulus_in_GPa": 76, "Young's_modulus_in_GPa": 187}, "structure": {"origin_choice": 2, "cell": {"a": 5.692, "c": 6.569}, "sites": [["Hf", "4a", 0, 0.75, 0.125], ["V", "8d", 0, 0, 0.5]], "relaxed_in": "r²SCAN0", "starting_structure": "a measured one from the Crystallography Open Database"}, "notes_on_the_results": {"notes": ["The DFT code strained the relaxed crystal in r²SCAN0. Its largest moment is 1.96 μB. Its stresses are corrected for a coarse k-mesh by runs of r²SCAN. r²SCAN has next to no gap there, so that correction is rough. With unscreened exchange a metal's shear constants may be further off. HSE06 is poor for d metals. In a magnetic alloy or element, r²SCAN0 has several states of the d orbitals, and one of lower symmetry may lie below this one. In our tests in HSE06 one did in four of eight such metals, by 0.04 to 0.21 eV per atom.", "Elastic constants in GPa (atoms relaxed under strains of about 2%, x along a and y in the plane of a and b): C₁₁ = 225, C₁₂ = 56.8, C₁₃ = 74.3, C₃₃ = 207, C₄₄ = 74.0, C₆₆ = 80.6.", "A polycrystal, by Hill's mean: bulk modulus 119 GPa, shear modulus 75.6 GPa, Young's modulus 187 GPa, Poisson's ratio 0.24.", "With 32 k-points on the coarse mesh in place of 27, the bulk and shear moduli are 118 and 75.8 GPa, and single strains' stiffnesses move by up to 3%.", "Held at the hybrid's lattice and not its own, and with its atoms relaxed, r²SCAN gives a bulk modulus of 102 GPa and a shear modulus of 52.4 GPa."], "on_the_method": {"caveats": ["The DFT code strained the relaxed crystal in r²SCAN0. Its largest moment is 1.96 μB. Its stresses are corrected for a coarse k-mesh by runs of r²SCAN.", "With 32 k-points on the coarse mesh in place of 27, the bulk and shear moduli are 118 and 75.8 GPa, and single strains' stiffnesses move by up to 3%.", "r²SCAN has next to no gap there, so that correction is rough. With unscreened exchange a metal's shear constants may be further off. HSE06 is poor for d metals. In a magnetic alloy or element, r²SCAN0 has several states of the d orbitals, and one of lower symmetry may lie below this one. In our tests in HSE06 one did in four of eight such metals, by 0.04 to 0.21 eV per atom."]}}, "run_times": {"this_calculation": ["r²SCAN relaxation in a fixed cell for the elastic constants, 5 runs (12 atoms, 900 k-points, spin-polarised): from 2.2 min (3 steps) to 13 min (5 steps) on 16 vCPUs, summing to 45 min.", "r²SCAN0 relaxation in a fixed cell for the elastic constants, 5 runs (12 atoms, 3×3×3 k-mesh, spin-polarised): from 5.4 min (3 steps) to 25 min (5 steps) on 16 vCPUs (AMD EPYC), summing to 83 min.", "r²SCAN single point for the elastic constants, 9 runs (12 atoms, spin-polarised): from 22 s (3×3×3 k-mesh) to 43 s (32 k-points) on 4 vCPUs (AMD EPYC), summing to 5.0 min.", "r²SCAN single point for the elastic constants, 5 runs (12 atoms, 900 k-points, spin-polarised): 70 s to 5.0 min each on 16 vCPUs, summing to 14 min.", "r²SCAN0 single point for the elastic constants, 4 runs (12 atoms, 32 k-points, spin-polarised): 4.0 to 7.2 min each on 16 vCPUs, summing to 20 min.", "Together these used 44 vCPU-hours."]}}